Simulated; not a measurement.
{"formula": "Sc4P3S", "space_group": "Pm-3m", "property": "orbital make-up of the electronic states", "method": {"name": "r²SCAN, with Löwdin's projections of the states", "program": "our DFT code", "known_error": "In our tests on 61 crystals, our DFT code and VASP agreed within 0.05 eV on a centre and 1 point on a share nine times in ten, but another choice of orbitals often changes a share by 10 to 60% of itself, and typically moves a centre by 0.1 eV, or by 0.3 for an early metal's d and 0.7 for a metal's p."}, "notes": ["Our DFT code projects the states on free atoms' orbitals, made orthogonal by Löwdin's method, and our own script averages over energy, so counts and shares are approximate.", "A shell's centre is the mean energy of the middle 80% of its filled states, over all its element's atoms, and its marks are the means around their 10% and 90% points. Its count includes its share of the bonds, so a formally empty shell has one too.", "Energies are from the Fermi level, and states are counted down to −17 eV. A shell may have gaps between its marks, so its centre is a mean and needn't be a level. Weight in a distant band can pull a mark far out, and the centre too.", "Densities of states are of both spins, and are converged to about 5%, except beside narrow peaks and in dips. Those at the Fermi level are averaged over about 0.1 eV, so beside a steep edge they take in its tail.", "The rest of the states lies in shells that aren't named, such as most elements' outer s, or in no orbital, as between the atoms. Most metals' empty p shells aren't projected on, so their neighbours' counts and shares take in part of that weight.", "The d shell of Sc is wide enough to take in part of the neighbours' states, so its weight in the filled states and at the Fermi level can be too high."], "structure": {"cell": {"a": 5.288}, "sites": [["Sc", "1a", 0, 0, 0], ["Sc", "3c", 0, 0.5, 0.5], ["P", "3d", 0.5, 0, 0], ["S", "1b", 0.5, 0.5, 0.5]], "relaxed_in": "r²SCAN", "starting_structure": "a calculated one from the Alexandria database"}, "values": {"filled_shells": {"Sc 3d": {"electrons_per_atom": 1.8, "centre_eV": -3.38, "lower_mark_eV": null, "upper_mark_eV": -1.0}, "P 3p": {"electrons_per_atom": 4.1, "centre_eV": -3.2, "lower_mark_eV": -5.0, "upper_mark_eV": -1.9}, "S 3p": {"electrons_per_atom": 4.8, "centre_eV": -5.15, "lower_mark_eV": -5.9, "upper_mark_eV": -3.3}}, "states_at_the_fermi_level_per_eV_per_atom": 0.22, "mean_states_per_eV_per_atom_in_ranges_from_the_fermi_level": {"−1.5 to 0 eV": 0.13, "−0.3 to 0 eV": 0.18, "0 to 0.3 eV": 0.26, "0 to 1.5 eV": 0.54}, "shares_at_the_fermi_level_percent": {"Sc 3d": 80, "P 3p": 11, "S 3p": 2, "the rest": 7}, "states_at_the_fermi_level_per_eV_per_atom_of_its_element": {"Sc 3d": 0.35, "P 3p": 0.064, "S 3p": 0.041}}, "ground_state": {"method": "r²SCAN", "program": "our DFT code", "energy_above_hull_meV_per_atom": 4, "magnetic_order": "none"}, "notes_on_the_results": {"notes": ["Part of Sc 3d lies far down, among the s bands, which pull its lower mark down to −8.4 eV, so that isn't given as a value.", "Within 1.5 eV of the Fermi level the density of states, per eV and atom and averaged over about 0.1 eV, is highest (1.10) at the upper end of that range. Within 1.5 eV of the Fermi level it is lowest (0.058) at −0.90 eV."]}, "run_times": {"this_property": ["Our DFT code, r²SCAN single point with density of states (8 atoms, 7×7×7 k-mesh, 13×13×13 k-mesh for the density of states): 17 s on 4 vCPUs (AMD EPYC)."]}}